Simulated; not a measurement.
{"formula": "Cs2MgMnCl6", "space_group": "Fm-3m", "property": "magnetocrystalline anisotropy and orbital moments", "method": {"name": "r²SCAN with spin–orbit coupling, in the projected form, by second variation", "program": "dft", "known_error": "On insulators with first-row d³ or high-spin d⁵ ions in our tests, it missed the measured anisotropy by up to 0.35 meV per magnetic atom. On eight of those in the DFT code, second variation missed by up to 0.13 meV, which was half of that crystal's measured value, and gave the wrong sign for one with a tiny anisotropy. r²SCAN has no unique form for spins that can tilt. On 60 random magnets with small cells, in the DFT code but with older PAW data and coarser k-meshes, the spin–orbit part in its multicollinear form, which we trust less, differed from the projected form's by a median of 21%, and had the other sign for 6. In the projected form, second variation came within 10% of self-consistent runs for 56 of the 58 of those that had both."}, "notes": ["Spin–orbit coupling is added to the collinear state by second variation. In r²SCAN the spin moments within atomic spheres are Mn ±4.47 μB. This calculation leaves out the U, so its moments and gap differ from the ground state's. Without spin–orbit coupling, and on a rough k-mesh, the gap is about 3.7 eV.", "The anisotropy is for 0 K, and includes the dipolar energy. We haven't tested the orbital moments against measurements.", "The remaining notes are on the crystal's structure and ground state.", "In our tests on five chlorides and bromides, the gap in r²SCAN with a U was up to 1.5 eV too narrow.", "r²SCAN+U+rVV10 can choose the wrong magnetic order, or give one to a crystal that really has none."], "caution": "Some of these results are doubtful; see the notes after them.", "structure": {"cell": {"a": 10.13}, "sites": [["Cs", "8c", 0.25, 0.25, 0.25], ["Mg", "4a", 0, 0, 0], ["Mn", "4b", 0.5, 0.5, 0.5], ["Cl", "24e", 0.2485, 0, 0]], "relaxed_in": "r²SCAN+U+rVV10 (U = 1.7 eV on Mn)", "starting_structure": "a calculated one from the Alexandria database"}, "values": {"anisotropy_constant_MJ_per_m3": -0.011, "anisotropy_energy_meV_per_magnetic_atom": -0.018, "easy_plane_at_right_angles_to": "c", "direction_is_clear_of_the_known_error": false, "orbital_moments_μB": {"spins along c": {"Mn": 0.005}, "spins along a": {"Mn": 0.005}}}, "ground_state": {"method": "r²SCAN+U+rVV10", "program": "dft", "energy_above_hull_meV_per_atom": 11, "magnetic_order": "antiferromagnetic"}, "notes_on_the_results": {"notes": ["In the calculated order, spins are opposed in 2/3 of the Mn–Mn pairs at 7.16 Å and in none at 10.13 Å. The real crystal's pattern can be another.", "The spins come out lying in the plane at right angles to c. Along c they cost 0.0177 meV per magnetic atom more, so K = −0.0109 MJ/m³. K is less than semilocal functionals usually miss by in an insulator, so which direction is easier isn't settled. The order has less symmetry than the crystal, and this is for the domain whose spins are reversed by the shortest step along [011] and kept by that along [110].", "In meV per magnetic atom, the energy along a less that along c is made of −0.0006 from spin–orbit coupling in second variation and −0.0171 from the dipolar fields between the atoms (without a sample's shape). Half the change in each element's spin–orbit energy is Cs +0.0000, Mg +0.0000, Mn −0.0009, Cl +0.0003. That splits what two elements cause together equally between them, and would add up to the first part if second order were exact.", "Orbital moments are means over a site's atoms, projected on orthogonalised (Löwdin) atomic orbitals, in second variation, and positive where parallel to the atom's spin.", "The dipolar part is summed over the spin density of the run without spin–orbit coupling. It leaves out each atom's field on itself, taking an atom to be all the points that lie nearest to it.", "In its projected form, r²SCAN sees the spin density only along the direction that is being tested, so a tilt of the spins away from that direction has no exchange field.", "The finest k-mesh has 256 points, with a smearing of 0.05 eV. The directions are compared by their free energies at that smearing. The PAW data and the cutoff, of 528 eV, are the defaults of the DFT code."]}, "run_times": {"this_property": ["r²SCAN single point (20 atoms, 32 k-points, spin-polarised): 52 s on 4 vCPUs (Intel Xeon).", "NumPy and SciPy, dipolar sum over the spin density: 44 s on 4 vCPUs (Intel Xeon).", "r²SCAN single point with force-theorem magnetic anisotropy, continued from the converged state, 2 runs (20 atoms, 32 k-points, spin-polarised): 2.4 min and 5.2 min (256-point k-mesh for the non-self-consistent bands) on 4 vCPUs (Intel Xeon).", "Together these used 37 vCPU-minutes."]}}